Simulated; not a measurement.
{"formula": "Y6Pt2Sn", "space_group": "Immm", "property": "relaxed structure and formation energy", "method": {"name": "r²SCAN", "program": "dft", "known_error": "On alloys and other crystals with few anions or none in our tests, it missed measured formation enthalpies by 0.05 eV per atom and volumes by 1.5% on average. Its competing phases and elements may have used any of our builds. Put on one zero, their energies agreed within 0.13 meV per atom in nine of ten, but about one magnetic run in fifty ended in another state."}, "notes": ["The values with spin–orbit coupling rest on a further run, with no atom moved. All the others leave it out.", "The hull is built from a list of measured and predicted phases of these elements, in the same method. Most of those were relaxed by a learned potential and then loosely by DFT, which in a few left the potential's cell as it was.", "In our tests the cohesive energies of 22 transition metals missed by 0.4 eV per atom on average, and a compound carries its elements' errors in proportion.", "The states at the Fermi level are averaged over about 0.1 eV.", "A label such as Y1 counts that element's sites, in the structure's order.", "The formation energy is relative to hcp Y (ferromagnetic in r²SCAN, unlike the real metal; the moments lower that metal by about 40 meV per Y atom), fcc Pt and grey Sn.", "Our list of phases has no other structure of this formula, so none was compared.", "r²SCAN puts grey tin, the reference for Sn, about 0.1 eV per atom too far below white tin, the metal (against the real difference in Mehl et al., arXiv:2010.07168). So a metal's formation energy can be about 0.1 eV too high for each Sn atom, as our fit to measured intermetallics also finds, with a wide scatter. That changes its energy above the hull only where elemental Sn is a competing phase."], "values": {"formation_energy_eV_per_atom": -0.859, "energy_above_hull_meV_per_atom": 64, "cohesive_energy_eV_per_atom": 5.23, "band_gap_eV": 0.0, "states_at_fermi_level_per_eV_per_atom": 0.7, "unenhanced_sommerfeld_coefficient_mJ_per_K2_per_mol_of_atoms": 1.65, "density_g_per_cm3": 7.12, "volume_Å3_per_atom": 27.01, "magnetic_order": "none", "formation_energy_with_spin_orbit_eV_per_atom": -0.856, "band_gap_with_spin_orbit_eV": 0.0, "states_at_fermi_level_with_spin_orbit_per_eV_per_atom": 0.76, "dimensions_of_bonding": 3, "is_polar": false, "nearest_neighbours_Å": {"Y–Pt": 2.76, "Y–Sn": 3.14}, "neighbours": {"Y1": "2 Pt at 2.80 and 3.23 Å, 2 Sn at 3.14 and 3.45 Å and 8 Y at 3.50 to 3.71 Å", "Y2": "3 Pt (1 at 2.76 and 2 at 2.99 Å), 1 Sn at 3.39 Å and 8 Y at 3.50 to 3.71 Å", "Y3": "3 Pt (2 at 2.99 and 1 at 3.18 Å), 2 Sn at 3.29 and 3.66 Å and 7 Y (1 at 3.54, 2 at 3.62 and 4 at 3.71 Å)", "Pt1": "8 Y (2 at 2.80, 4 at 2.99 and 2 at 3.18 Å), 1 Pt at 3.11 Å and 1 Sn at 3.32 Å", "Pt2": "8 Y (2 at 2.76, 4 at 2.99 and 2 at 3.23 Å) and 1 Pt at 2.86 Å", "Sn1": "12 Y (4 at 3.39, 4 at 3.45 and 4 at 3.66 Å) [icosahedron]", "Sn2": "8 Y (4 at 3.14 and 4 at 3.29 Å) and 2 Pt at 3.32 Å"}, "lowest_mixture_of_other_formulas": [{"formula": "Y2Pt", "space_group": "Pnma", "share_of_atoms": 0.556, "formation_energy_eV_per_atom": -0.998, "structure_is_from": "the Materials Project"}, {"formula": "Y5Sn3", "space_group": "P6_3/mcm", "share_of_atoms": 0.296, "formation_energy_eV_per_atom": -0.866, "structure_is_from": "the Materials Project"}, {"formula": "Y3Pt", "space_group": "Pnma", "share_of_atoms": 0.148, "formation_energy_eV_per_atom": -0.756, "structure_is_from": "the Materials Project"}], "energy_above_that_mixture_meV_per_atom": 64}, "structure": {"cell": {"a": 9.429, "b": 9.758, "c": 10.568}, "sites": [["Y", "8l", 0, 0.2984, 0.2319], ["Y", "8m", 0.1937, 0, 0.1684], ["Y", "8n", 0.2948, 0.3188, 0], ["Pt", "4g", 0, 0.1595, 0], ["Pt", "4i", 0, 0, 0.3648], ["Sn", "2b", 0, 0.5, 0.5], ["Sn", "2d", 0.5, 0, 0.5]], "relaxed_in": "r²SCAN", "before_relaxation": {"source": "a guess, made by putting other elements into a known structure and scaling its cell", "space_group": "Immm", "cell": {"a": 9.676, "b": 9.822, "c": 10.278}, "sites": [["Y", "8l", 0, 0.303, 0.229], ["Y", "8m", 0.209, 0, 0.169], ["Y", "8n", 0.289, 0.329, 0], ["Pt", "4g", 0, 0.153, 0], ["Pt", "4i", 0, 0, 0.363], ["Sn", "2b", 0, 0.5, 0.5], ["Sn", "2d", 0.5, 0, 0.5]]}}, "notes_on_the_results": {"notes": ["DFT reaches this structure both by itself and after a learned potential has taken the relaxation's first steps. No distortion of lower symmetry was looked for, except any that an order of spins or orbitals brings, so the crystal may be unstable against one.", "No lower state came from starting with parallel or opposed spins."]}, "run_times": {"relaxation_and_ground_state": ["The learned potential PET-MAD, first guess at the structure, which DFT may not use (18 atoms): 15 s on 4 vCPUs (AMD EPYC).", "r²SCAN single point, 4 runs (18 atoms): from 13 s (72 k-points, light settings) to 34 s (3×3×3 k-mesh, spin-polarised) on 4 vCPUs (AMD EPYC), summing to 93 s.", "r²SCAN single point, 10 runs: from 9 s to 47 s (both of those: 18 atoms, 4×4×4 k-mesh, spin-polarised, light settings) on 16 vCPUs, summing to 3.8 min.", "r²SCAN relaxation, 2 runs (18 atoms, 5 steps): 6 s (32 k-points) and 10 s (96 k-points) on 16 vCPUs (AMD EPYC).", "r²SCAN single point with band energies (18 atoms, 96 k-points, bands at 107 k-points): 19 s on 16 vCPUs (AMD EPYC).", "r²SCAN single point with density of states (18 atoms, 45 k-points, 360-point k-mesh for the density of states): 11 s on 16 vCPUs (AMD EPYC).", "r²SCAN+SOC single point with density of states (18 atoms, 45 k-points, 360-point k-mesh for the density of states): 40 s on 16 vCPUs (AMD EPYC).", "Together these used 91 vCPU-minutes."]}}